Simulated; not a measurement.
{"formula": "SrCd(SeO3)2", "space_group": "P2_1/c", "property": "relaxed structure and formation energy", "method": {"name": "r²SCAN", "program": "dft", "known_error": "On oxides and halides in our tests, it missed measured formation enthalpies by 0.07 eV per atom and volumes by 1% on average. Its competing phases and elements may have used any of our builds. Put on one zero, their energies agreed within 0.13 meV per atom in nine of ten, but about one magnetic run in fifty ended in another state."}, "notes": ["A learned potential took the relaxation's first steps, and DFT finished it. No distortion of lower symmetry was looked for, except any that an order of spins or orbitals brings, so the crystal may be unstable against one.", "The hull is built from a list of measured and predicted phases of these elements, in the same method. Most of those were relaxed by a learned potential and then loosely by DFT, which in a few left the potential's cell as it was.", "A label such as Se1 counts that element's sites, in the structure's order.", "Our list of phases has no other structure of this formula, so none was compared.", "The gap in r²SCAN is typically 20 to 30% too narrow, by our tests."], "values": {"formation_energy_eV_per_atom": -1.588, "energy_above_hull_meV_per_atom": 0, "cohesive_energy_eV_per_atom": 4.08, "band_gap_eV": 4.74, "gap_is_direct": false, "least_direct_gap_eV": 4.78, "density_g_per_cm3": 4.59, "volume_Å3_per_atom": 16.43, "magnetic_order": "none", "dimensions_of_bonding": 3, "is_polar": false, "nearest_neighbours_Å": {"Se–O": 1.7, "Cd–O": 2.23, "Sr–O": 2.47}, "neighbours": {"Sr": "9 O at 2.47 to 3.00 Å", "Cd": "6 O at 2.23 to 2.44 Å", "Se1 and Se2": "3 O at 1.70 to 1.74 Å [SeO₃ trigonal pyramid]", "O1 and O3": "1 Se at 1.70 to 1.71 Å, 1 Cd at 2.23 to 2.30 Å (Se–O–Cd 102 to 118°) and 1 Sr at 2.81 to 3.00 Å", "O2": "1 Se at 1.70 Å, 1 Cd at 2.31 Å and 1 Sr at 2.47 Å", "O4": "1 Se at 1.72 Å, 1 Cd at 2.37 Å and 2 Sr at 2.58 and 2.72 Å", "O5": "1 Se at 1.70 Å and 3 Sr (1 at 2.63, 1 at 2.64 and 1 at 2.74 Å)", "O6": "1 Se at 1.74 Å, 2 Cd at 2.28 and 2.44 Å and 1 Sr at 2.89 Å"}, "shortest_distances_of_other_pairs_Å": {"Sr–Cd": 3.88}, "lowest_mixture_of_other_formulas": [{"formula": "CdSeO3", "space_group": "Pnma", "share_of_atoms": 0.5, "formation_energy_eV_per_atom": -1.119, "structure_is_from": "the Materials Project"}, {"formula": "SrSeO3", "space_group": "P2_1/m", "share_of_atoms": 0.5, "formation_energy_eV_per_atom": -2.052, "structure_is_from": "the Materials Project"}], "energy_above_that_mixture_meV_per_atom": -2}, "measured": ["Measured at 273 K: a = 4.497 Å, b = 15.115 Å, c = 10.379 Å and β = 112.86° (Jia et al., CrystEngComm, 2017; COD 7229265). The relaxed volume is 1.1% larger. In the measured cell, the relaxed fractional coordinates put every atom within 0.11 Å of its measured place.", "Measured: volume 16.25 Å³/atom (273 K, diffraction)."], "structure": {"cell": {"a": 4.513, "b": 15.142, "c": 10.441, "beta": 112.95}, "sites": [["Sr", "4e", 0.2095, 0.1167, 0.4686], ["Cd", "4e", 0.0303, 0.1484, 0.8001], ["Se", "4e", 0.1352, 0.7024, 0.4205], ["Se", "4e", 0.4479, 0.0064, 0.2235], ["O", "4e", 0.0672, 0.001, 0.218], ["O", "4e", 0.0807, 0.2041, 0.254], ["O", "4e", 0.157, 0.202, 0.0138], ["O", "4e", 0.2246, 0.6869, 0.9378], ["O", "4e", 0.3444, 0.534, 0.107], ["O", "4e", 0.4833, 0.1067, 0.7684]], "relaxed_in": "r²SCAN", "before_relaxation": {"source": "a measured one from the Crystallography Open Database", "space_group": "P2_1/c", "cell": {"a": 4.497, "b": 15.115, "c": 10.379, "beta": 112.86}, "sites": [["Sr", "4e", 0.2102, 0.116, 0.4706], ["Cd", "4e", 0.0319, 0.1471, 0.8065], ["Se", "4e", 0.1364, 0.7041, 0.4157], ["Se", "4e", 0.4463, 0.0076, 0.2167], ["O", "4e", 0.0671, 0.0025, 0.2094], ["O", "4e", 0.0782, 0.2054, 0.2582], ["O", "4e", 0.1576, 0.2007, 0.0194], ["O", "4e", 0.2234, 0.6852, 0.9332], ["O", "4e", 0.3488, 0.5335, 0.113], ["O", "4e", 0.4863, 0.1059, 0.7789]]}}, "notes_on_the_results": {"notes": ["Through its 9 O, Sr shares edges with 4 Sr, 3 Cd and 3 Se, and corners with 1 Cd and 3 Se. Through its 6 O, Cd shares edges with 3 Sr and 2 Se, and corners with 1 Sr, 2 Cd (Cd–O–Cd 145°) and 2 Se. Through its 3 O, Se1 shares edges with 1 Sr and 1 Cd, and corners with 2 Sr and 1 Cd. Through its 3 O, Se2 shares edges with 2 Sr and 1 Cd, and corners with 1 Sr and 1 Cd.", "The formation energy is relative to fcc Sr (ferromagnetic in r²SCAN, unlike the real metal; the moments lower that metal by about 8 meV per Sr atom), hcp Cd, trigonal Se and O₂ molecules.", "The relaxed crystal is itself among the listed phases, and the Materials Project or the COD lists a sample in its space group.", "No moments survive from a start with parallel spins.", "The band gap is indirect, from a point near k = (0.5, 0.25, 0) to a point near k = (0.33, 0.08, −0.78). At their nearest, the two edges' k-points lie 0.25 Å⁻¹ apart. The least direct gap lies at a point near k = (0.39, 0.02, 0.11). Here k is in the reciprocal axes of the conventional cell."]}, "run_times": {"relaxation_and_ground_state": ["The learned potential PET-MAD, first guess at the structure, which DFT may not use (40 atoms): 19 s on 4 vCPUs (AMD EPYC).", "r²SCAN single point, 2 runs (40 atoms): 27 s (16 k-points, spin-polarised) and 36 s (64 k-points) on 16 vCPUs (Intel Xeon).", "r²SCAN relaxation (40 atoms, 16 k-points, 6 steps): 39 s on 16 vCPUs (Intel Xeon).", "r²SCAN single point with band energies, 3 runs (40 atoms, 16 k-points): from 24 s (bands at 15 k-points) to 79 s (bands at 39 k-points) on 16 vCPUs (Intel Xeon), summing to 2.7 min.", "Together these used 71 vCPU-minutes."]}}